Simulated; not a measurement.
{"formula": "Sc2Fe3Ru", "space_group": "P6_3/mmc", "property": "magnetic moments under pressure", "method": {"name": "r²SCAN, from cells of slightly less and more volume with the shape and atoms relaxed, at 0 K", "program": "dft", "known_error": "In our tests of r²SCAN on three strongly magnetic metals, the net moment's fall with pressure was within 12% of the measured one in two of them, but three times too small in YFe₂, and in 29 crystals whose d ln m/d ln V was 1 or more, another meta-GGA found no magnetic order in half, and typically differed by a factor of two in the rest."}, "notes": ["The remaining notes are on the crystal's structure and ground state.", "r²SCAN puts the magnetic metals Cr, Fe and Co too low in energy beside many of their compounds, so one that has been made can seem unstable, most of all where that element is among its competing phases.", "r²SCAN can give a metal moments that are too large, or that the real one lacks, and can choose the wrong order."], "caution": "The crystal's structure or ground state is in some doubt; see the notes after the results.", "values": {"log_moment_slope_with_log_volume": 0.92, "hydrostatic_bulk_modulus_GPa": 136}, "structure": {"cell": {"a": 4.998, "c": 8.39}, "sites": [["Sc", "4f", "1/3", "2/3", 0.0631], ["Fe", "6h", 0.8304, 0.6608, 0.25], ["Ru", "2a", 0, 0, 0]], "relaxed_in": "r²SCAN", "starting_structure": "a calculated one from the Materials Project"}, "ground_state": {"method": "r²SCAN", "program": "dft", "energy_above_hull_meV_per_atom": 21, "magnetic_order": "ferrimagnetic"}, "notes_on_the_results": {"notes": ["With 2% less and more volume (steps of 0.02 in ln V), and the shape and atoms relaxed, in the same magnetic order, the pressure changes by +2.83 and −2.62 GPa, which is a bulk modulus of 136 GPa. Each 1% of volume changes a by 0.36% and c by 0.28%.", "The integral of the spin density's size, which is 1.83 μB per atom, changes by −1.87% when squeezed and by +1.80% when stretched, so d ln m/d ln V is 0.92. The net moment changes by −0.070 and +0.063 μB per formula unit.", "The remaining notes are on the crystal's structure and ground state.", "Another structure of this formula, one from Alexandria in space group R-3m, lies 20 meV per atom below the crystal."]}, "run_times": {"this_property": ["r²SCAN relaxation in a fixed cell, 7 runs (12 atoms, 600 k-points, spin-polarised): from 34 s (2 steps) to 61 s (3 steps) on 16 vCPUs (Intel Xeon), summing to 5.5 min."]}}